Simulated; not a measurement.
{"formula": "Ti6VMn2", "space_group": "C2/m", "property": "altermagnetism and spin splitting", "method": {"name": "r²SCAN", "program": "dft", "known_error": "Its classing of a given order agreed with a second analysis for all 137 antiferromagnets in our tests, so it is as sure as the calculated order and structure."}, "notes": ["In the calculated order, spins are opposed in all of the Mn–V pairs at 2.54 Å and in none of the Mn–Mn pairs at 3.04 Å. The real crystal's pattern can be another.", "The remaining notes are on the crystal's structure and ground state.", "r²SCAN can give a metal moments that are too large, or that the real one lacks, and can choose the wrong order."], "values": {"is_altermagnet": false, "largest_spin_moment_within_a_sphere_μB": 2.9}, "structure": {"cell": {"a": 10.237, "b": 3.044, "c": 9.54, "beta": 106.38}, "sites": [["Ti", "4i", 0.0162, 0, 0.3479], ["Ti", "4i", 0.3368, 0, 0.1187], ["Ti", "4i", 0.3088, 0, 0.4083], ["V", "2a", 0, 0, 0], ["Mn", "4i", 0.3509, 0, 0.8062]], "relaxed_in": "r²SCAN", "starting_structure": "a calculated one from the Alexandria database"}, "ground_state": {"method": "r²SCAN", "program": "dft", "energy_above_hull_meV_per_atom": 66, "magnetic_order": "antiferromagnetic"}, "notes_on_the_results": {"notes": ["It isn't an altermagnet, since a translation takes one spin's atoms to the other's, which makes the two spins' bands the same at every k-point. None of the orders that were searched is one."]}}